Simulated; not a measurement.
{"formula": "Rb4I2BrCl", "space_group": "P2/m", "property": "refractive index and optical absorption", "method": {"name": "r²SCAN with spin–orbit coupling, by independent particles, with the shift that would give HSE06's gap without the coupling, and without excitons, local fields or phonons", "program": "dft", "known_error": "In our tests it missed 15 measured gaps of compounds of Tl, Pb or Bi by 0.4 eV on average, mostly too low, and eight refractive indices were 4% too high."}, "notes": ["Each transition is smeared by 0.1 eV, which limits how well an onset is placed.", "The onsets rest on HSE06's gap, which is too narrow in such halides, and leave out excitons, which lower a real edge and so take back part of that error. In our tests on five, that gap lay from 1.5 eV under the measured edge of absorption to 0.3 above it.", "The remaining notes are on the crystal's structure and ground state.", "The gap of a halide in r²SCAN+rVV10 is typically 25 to 35% too narrow, by our tests.", "With spin–orbit coupling a gap in r²SCAN+rVV10 is usually too narrow, so it needn't be nearer the real one than the gap without."], "values": {"refractive_index_at_long_wavelengths": 1.65, "electronic_permittivity": 2.72, "refractive_index_at_589_nm": 1.68, "birefringence_at_long_wavelengths": 0.005, "birefringence_at_589_nm": 0.006, "abbe_number": 31, "onset_of_direct_absorption_at_1_per_μm_eV": 4.73, "onset_above_band_gap_eV": 0.17, "onset_of_direct_absorption_at_10_per_μm_eV": 5.86, "direct_absorption_at_589_nm_per_μm": 0, "efficiency_of_an_ideal_solar_cell_0.5_μm_thick_by_direct_absorption_percent": 0.0}, "structure": {"cell": {"a": 8.558, "b": 4.94, "c": 8.588, "beta": 109.39}, "sites": [["Rb", "2m", 0.2483, 0, 0.7277], ["Rb", "2n", 0.264, 0.5, 0.2756], ["I", "1a", 0, 0, 0], ["I", "1e", 0.5, 0.5, 0], ["Br", "1f", 0, 0.5, 0.5], ["Cl", "1g", 0.5, 0, 0.5]], "relaxed_in": "r²SCAN+rVV10", "starting_structure": "a calculated one from the Alexandria database"}, "ground_state": {"method": "r²SCAN+rVV10", "program": "dft", "energy_above_hull_meV_per_atom": 13, "magnetic_order": "none"}, "notes_on_the_results": {"notes": ["Every transition is moved up by 0.44 eV, which without the coupling would make the least direct gap 4.85 eV, as in HSE06. The coupling narrows r²SCAN's least direct gap by 0.29 eV, to 4.12 eV, which the shift makes 4.56 eV. It narrows r²SCAN's band gap by 0.29 eV, and the same change turns the 4.85 eV in HSE06 into 4.56 eV.", "Some polarisation reaches 1 per μm at 4.65 eV, and at 4.84 eV all of them do, a spread of 0.19 eV. The first polarisation lies along b and the last perpendicular to the ab plane, 90° apart.", "Up to 12 eV, the mean ε₂, smoothed by 0.1 eV, has peaks of 3.2 at 7.1 eV and 3.9 at 9.0 eV.", "Without the coupling, by the same functional and shift, absorption would reach 1 per μm at 4.93 eV, which is 0.08 eV above its band gap of 4.85 eV; the spread between polarisations would be 0.31 eV; the index at 589 nm would be 1.68; the Abbe number would be 31.9; a film's efficiency would be 0.0%."]}, "run_times": {"this_property": ["r²SCAN single point, 2 runs (8 atoms): 7 s (32 k-points) and 16 s (120 k-points) on 4 vCPUs (Intel Xeon).", "r²SCAN single point with band energies, 2 runs (8 atoms, 32 k-points): 8 s (bands at 5 k-points) and 25 s (bands at 68 k-points) on 4 vCPUs (Intel Xeon).", "HSE06 single point (8 atoms, 16 k-points): 19 s on 16 vCPUs (Intel Xeon).", "r²SCAN+SOC single point with band energies (8 atoms, 32 k-points, with a search for the band edges over many further k-points): 14 s on 16 vCPUs (Intel Xeon).", "r²SCAN+SOC single point with independent-particle optics (8 atoms, 45 k-points, 1,215-point k-mesh for the optics, 198 bands): 8.2 min on 16 vCPUs (Intel Xeon).", "r²SCAN single point with independent-particle optics (8 atoms, 45 k-points, 1,215-point k-mesh for the optics, 99 bands): 57 s on 16 vCPUs (Intel Xeon).", "r²SCAN single point with independent-particle optics (8 atoms, 54 k-points, 99 bands, k·p interpolation between the k-points): 75 s on 4 vCPUs (Intel Xeon).", "Together these used 2.7 vCPU-hours."]}}